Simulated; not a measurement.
{"formula": "Bi3Se2S2Cl", "space_group": "C2/m", "property": "refractive index and optical absorption", "method": {"name": "r²SCAN with spin–orbit coupling, by independent particles, with the shift that would give HSE06's gap without the coupling, and without excitons, local fields or phonons", "program": "dft", "known_error": "In our tests it missed 15 measured gaps of compounds of Tl, Pb or Bi by 0.4 eV on average, mostly too low, and eight refractive indices were 4% too high."}, "notes": ["Each transition is smeared by 0.1 eV, which limits how well an onset is placed.", "The remaining notes are on the crystal's structure and ground state.", "The ground state's two gaps alone don't show whether spin–orbit coupling has inverted the bands.", "Without spin–orbit coupling, the gap in r²SCAN+rVV10 of a compound of Pb, Bi or Po can be far wider than the real one, as it is in PbTe and Bi₂Te₃.", "With spin–orbit coupling a gap in r²SCAN+rVV10 is usually too narrow, unless the bands are inverted, so it needn't be nearer the real one than the gap without."], "caution": "The crystal's structure or ground state is in some doubt; see the notes after the results.", "values": {"refractive_index_at_long_wavelengths": 4.04, "electronic_permittivity": 16.3, "refractive_index_at_589_nm": 4.63, "refractive_index_at_589_nm_by_polarisation": {"at 51° from c": 3.85, "at 28° from a": 4.84, "along b": 5.11}, "birefringence_at_long_wavelengths": 0.36, "birefringence_at_589_nm": 1.257, "abbe_number": null, "onset_of_direct_absorption_at_1_per_μm_eV": 0.73, "onset_above_band_gap_eV": 0.39, "onset_of_direct_absorption_at_10_per_μm_eV": 1.15, "direct_absorption_at_589_nm_per_μm": 35, "efficiency_of_an_ideal_solar_cell_0.5_μm_thick_by_direct_absorption_percent": 5.7}, "structure": {"cell": {"a": 12.79, "b": 4.043, "c": 8.71, "beta": 112.96}, "sites": [["Bi", "2a", 0, 0, 0], ["Bi", "4i", 0.2018, 0, 0.7269], ["Se", "4i", 0.1674, 0, 0.3347], ["S", "4i", 0.3638, 0, 0.0505], ["Cl", "2d", 0, 0.5, 0.5]], "relaxed_in": "r²SCAN+rVV10", "starting_structure": "a calculated one, made by putting other elements into a structure from the Materials Project or the Crystallography Open Database and relaxing it with the learned potential PET-OMat"}, "ground_state": {"method": "r²SCAN+rVV10", "program": "dft", "energy_above_hull_meV_per_atom": 27, "magnetic_order": "none"}, "notes_on_the_results": {"notes": ["Every transition is moved up by 0.24 eV, which without the coupling would make the least direct gap 1.40 eV, as in HSE06. The coupling narrows r²SCAN's least direct gap by 0.73 eV, to 0.43 eV, which the shift makes 0.67 eV. It narrows r²SCAN's band gap by 0.52 eV, and the same change turns the 0.87 eV in HSE06 into 0.34 eV.", "Some polarisation reaches 1 per μm at 0.67 eV, and at 0.78 eV all of them do, a spread of 0.11 eV. The first polarisation lies along b and the last at 33° from a, 90° apart.", "Up to 8 eV, the mean ε₂, smoothed by 0.1 eV, has a peak of 18 at 3.0 eV.", "Light of 589 nm lies above the direct gap, so the index there is the real part of a complex one, which we haven't tested and which can change fast with the wavelength. The mean index doesn't rise from 656 nm to 486, where it is 4.67 and 4.17, so it has no Abbe number.", "Sunlight (AM1.5G) offers 68.0 mA/cm² above the band gap of 0.34 eV, of which a film 500 nm thick on a mirror, with no reflection at its front, absorbs 58.3 by direct transitions. With only the radiative loss of a perfect absorber with that gap, a film's efficiency would be 5.7%.", "Without the coupling, by the same functional and shift, absorption would reach 1 per μm at 1.44 eV, which is 0.57 eV above its band gap of 0.87 eV; the spread between polarisations would be 0.12 eV; at 589 nm the absorption would be 14 per μm and the index 4.27; a film's efficiency would be 16.4%.", "The remaining notes are on the crystal's structure and ground state.", "The crystal's relaxation moved far from the starting structure."]}, "run_times": {"this_property": ["r²SCAN single point, 2 runs (8 atoms): 10 s (60 k-points) and 20 s (200 k-points) on 4 vCPUs (Intel Xeon).", "r²SCAN single point with band energies (8 atoms, 108 k-points, bands at 198 k-points): 13 s on 16 vCPUs (Intel Xeon).", "r²SCAN single point with band energies, 2 runs (8 atoms, 108 k-points): 10 s (bands at 11 k-points) and 22 s (bands at 59 k-points) on 4 vCPUs (Intel Xeon).", "HSE06 single point with band energies (8 atoms, 81 k-points, bands at 9 k-points): 32 s on 16 vCPUs (Intel Xeon).", "r²SCAN+SOC single point with band energies (8 atoms, 81 k-points, with a search for the band edges over many further k-points): 18 s on 16 vCPUs (Intel Xeon).", "r²SCAN+SOC ground state and band symmetries (8 atoms, 144 k-points): 43 s on 16 vCPUs (Intel Xeon).", "r²SCAN+SOC single point with independent-particle optics (8 atoms, 288 k-points, 2,304-point k-mesh for the optics, 172 bands): 12 min on 16 vCPUs (Intel Xeon).", "r²SCAN single point with independent-particle optics (8 atoms, 288 k-points, 2,304-point k-mesh for the optics, 86 bands): 74 s on 16 vCPUs (Intel Xeon).", "r²SCAN single point with independent-particle optics (8 atoms, 180 k-points, 86 bands, k·p interpolation between the k-points): 87 s on 4 vCPUs (Intel Xeon).", "Together these used 4.1 vCPU-hours."]}}